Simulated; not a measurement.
{"series": "the step the O vacancy + H₂ → 2 H on its cations, at the O vacancy of amorphous SiO₂ in a stack of amorphous La₂O₃ on amorphous SiO₂, by its depth at interface 1, amorphous La₂O₃ under amorphous SiO₂", "what_changes": "its depth, and with it the local bonds and strain, which differ from site to site", "about": "These values are gathered from the members' own records, and the series may have further members that aren't given here. A pair of members is compared in the methods that have both. The methods disagree on it if two put it in opposite orders, each by more than any stated margin, and it's otherwise too close to tell if one is within that margin. Signs are counted likewise. A percentage is null where the mean size is within the margin. Agreement between methods doesn't show that they're right.", "quantities": [{"quantity": "the barrier from the start, in eV", "methods_and_checks": ["Plane-wave PAW DFT, with waves that fade out about a cutoff of 510 eV and end at 561, the one k-point (¼, ¼, ¼) and 0.01 eV of Gaussian smearing. A learned potential proposed each route, and r²SCAN and HSE06 each relaxed its ends and its elastic band, unless a member's note says otherwise. The other hybrids are single points on HSE06's path, and the other functionals on r²SCAN's. Each member has its own lowest route, so the partner atoms can differ, as well as what the series changes. A route has a start and an end. Each is this route's own local minimum, with the reactants or the products side by side, and their lowest form can lie well under it. A site alone was relaxed once from the clean stack's structure, with no search for lower forms. Against 10 measured activation energies of H₂'s reaction with dangling bonds and of the H's loss, with zero-point terms, HSE06 was 0.35 eV off on average (16% of their size). That missed our marks, but beat predicting no change between like cases. The others' mean misses were: HISS 0.36 eV (17%), r²SCAN 0.39 eV (18%). At the Si and Ge of a channel, its barriers counted from H₂ in the gas were on average 0.33 eV too low (21%), and its energies to free an H atom 0.48 eV too high (18%). Some of the measured barriers count from H₂ dissolved in the oxide, which could move that first error by 0.1 eV (6%) either way. Those are all in Si, SiGe, SiC or SiO₂, and no other material's, passivant's or step's energy was checked."], "members": [{"member": "at a depth of -0.5 Å (O64, which was bonded to two La and one Si)", "note": "The two paths differ in whether La24–O62, La8–O195, La16–O87, La1–H197 and La8–O81 change, so some of the functionals' spread may come from that.", "HSE06": 0.18, "HISS": 0.26, "r²SCAN": 0.13, "r²SCAN+rVV10": 0.14, "RPBE": 0.13}, {"member": "at a depth of 0.3 Å (O42, which was bonded to two La and one Si)", "note": "In HSE06 an atom over 5 Å away moves by over 0.4 Å between the ends, so the energies may include a change in the stack itself. In r²SCAN the start's H₂ is stretched, so it is bound to the site and not free. In r²SCAN the start lies under 0.03 eV below the top, and so is hardly a minimum. The two paths differ in whether La8–O81, La24–O181, La34–O62, La8–O168, La14–O56 and La19–H196 change, so some of the functionals' spread may come from that.", "HSE06": 0.06, "HISS": 0.07, "r²SCAN": 0.03, "r²SCAN+rVV10": 0.03, "RPBE": 0.06}], "agreement": {"margin": 0.05, "all methods": {"on_each_member's_sign": {"agree": 1, "disagree": 0, "too_close_to_tell": 1}, "on_each_pair's_order": {"agree": 1, "disagree": 0}}, "HISS against HSE06": {"on_each_member's_sign": {"agree": 2, "disagree": 0}, "on_each_pair's_order": {"agree": 1, "disagree": 0}, "mean_difference": 0.045, "mean_absolute_difference_as_percent_of_the_mean_size": 37.5, "mean_absolute_difference_in_changes_between_members_as_percent_of_their_mean_size": 58.3}, "r²SCAN against HSE06": {"on_each_member's_sign": {"agree": 1, "disagree": 0, "too_close_to_tell": 1}, "on_each_pair's_order": {"agree": 1, "disagree": 0}, "mean_difference": -0.04, "mean_absolute_difference_as_percent_of_the_mean_size": 33.3, "mean_absolute_difference_in_changes_between_members_as_percent_of_their_mean_size": 16.7}, "r²SCAN+rVV10 against HSE06": {"on_each_member's_sign": {"agree": 1, "disagree": 0, "too_close_to_tell": 1}, "on_each_pair's_order": {"agree": 1, "disagree": 0}, "mean_difference": -0.035, "mean_absolute_difference_as_percent_of_the_mean_size": 29.2, "mean_absolute_difference_in_changes_between_members_as_percent_of_their_mean_size": 8.3}, "RPBE against HSE06": {"on_each_member's_sign": {"agree": 2, "disagree": 0}, "on_each_pair's_order": {"agree": 1, "disagree": 0}, "mean_difference": -0.025, "mean_absolute_difference_as_percent_of_the_mean_size": 20.8, "mean_absolute_difference_in_changes_between_members_as_percent_of_their_mean_size": 41.7}}}, {"quantity": "the reverse barrier, in eV", "methods_and_checks": ["Plane-wave PAW DFT, with waves that fade out about a cutoff of 510 eV and end at 561, the one k-point (¼, ¼, ¼) and 0.01 eV of Gaussian smearing. A learned potential proposed each route, and r²SCAN and HSE06 each relaxed its ends and its elastic band, unless a member's note says otherwise. The other hybrids are single points on HSE06's path, and the other functionals on r²SCAN's. Each member has its own lowest route, so the partner atoms can differ, as well as what the series changes. A route has a start and an end. Each is this route's own local minimum, with the reactants or the products side by side, and their lowest form can lie well under it. A site alone was relaxed once from the clean stack's structure, with no search for lower forms. Against 10 measured activation energies of H₂'s reaction with dangling bonds and of the H's loss, with zero-point terms, HSE06 was 0.35 eV off on average (16% of their size). That missed our marks, but beat predicting no change between like cases. The others' mean misses were: HISS 0.36 eV (17%), r²SCAN 0.39 eV (18%). At the Si and Ge of a channel, its barriers counted from H₂ in the gas were on average 0.33 eV too low (21%), and its energies to free an H atom 0.48 eV too high (18%). Some of the measured barriers count from H₂ dissolved in the oxide, which could move that first error by 0.1 eV (6%) either way. Those are all in Si, SiGe, SiC or SiO₂, and no other material's, passivant's or step's energy was checked."], "members": [{"member": "at a depth of -0.5 Å (O64, which was bonded to two La and one Si)", "note": "The two paths differ in whether La24–O62, La8–O195, La16–O87, La1–H197 and La8–O81 change, so some of the functionals' spread may come from that.", "HSE06": 1.03, "HISS": 1.25, "r²SCAN": 1.04, "r²SCAN+rVV10": 1.04, "RPBE": 0.88}, {"member": "at a depth of 0.3 Å (O42, which was bonded to two La and one Si)", "note": "In HSE06 an atom over 5 Å away moves by over 0.4 Å between the ends, so the energies may include a change in the stack itself. In r²SCAN the start's H₂ is stretched, so it is bound to the site and not free. In r²SCAN the start lies under 0.03 eV below the top, and so is hardly a minimum. The two paths differ in whether La8–O81, La24–O181, La34–O62, La8–O168, La14–O56 and La19–H196 change, so some of the functionals' spread may come from that.", "HSE06": 1.02, "HISS": 1.2, "r²SCAN": 0.93, "r²SCAN+rVV10": 0.9, "RPBE": 0.76}], "agreement": {"margin": 0.05, "all methods": {"on_each_member's_sign": {"agree": 2, "disagree": 0}, "on_each_pair's_order": {"agree": 0, "disagree": 0, "too_close_to_tell": 1}}, "HISS against HSE06": {"on_each_member's_sign": {"agree": 2, "disagree": 0}, "on_each_pair's_order": {"agree": 0, "disagree": 0, "too_close_to_tell": 1}, "mean_difference": 0.2, "mean_absolute_difference_as_percent_of_the_mean_size": 19.5, "mean_absolute_difference_in_changes_between_members_as_percent_of_their_mean_size": null}, "r²SCAN against HSE06": {"on_each_member's_sign": {"agree": 2, "disagree": 0}, "on_each_pair's_order": {"agree": 0, "disagree": 0, "too_close_to_tell": 1}, "mean_difference": -0.04, "mean_absolute_difference_as_percent_of_the_mean_size": 4.9, "mean_absolute_difference_in_changes_between_members_as_percent_of_their_mean_size": null}, "r²SCAN+rVV10 against HSE06": {"on_each_member's_sign": {"agree": 2, "disagree": 0}, "on_each_pair's_order": {"agree": 0, "disagree": 0, "too_close_to_tell": 1}, "mean_difference": -0.055, "mean_absolute_difference_as_percent_of_the_mean_size": 6.3, "mean_absolute_difference_in_changes_between_members_as_percent_of_their_mean_size": null}, "RPBE against HSE06": {"on_each_member's_sign": {"agree": 2, "disagree": 0}, "on_each_pair's_order": {"agree": 0, "disagree": 0, "too_close_to_tell": 1}, "mean_difference": -0.205, "mean_absolute_difference_as_percent_of_the_mean_size": 20.0, "mean_absolute_difference_in_changes_between_members_as_percent_of_their_mean_size": null}}}, {"quantity": "the reaction energy, in eV", "methods_and_checks": ["Plane-wave PAW DFT, with waves that fade out about a cutoff of 510 eV and end at 561, the one k-point (¼, ¼, ¼) and 0.01 eV of Gaussian smearing. A learned potential proposed each route, and r²SCAN and HSE06 each relaxed its ends and its elastic band, unless a member's note says otherwise. The other hybrids are single points on HSE06's path, and the other functionals on r²SCAN's. Each member has its own lowest route, so the partner atoms can differ, as well as what the series changes. A route has a start and an end. Each is this route's own local minimum, with the reactants or the products side by side, and their lowest form can lie well under it. A site alone was relaxed once from the clean stack's structure, with no search for lower forms. Against 10 measured activation energies of H₂'s reaction with dangling bonds and of the H's loss, with zero-point terms, HSE06 was 0.35 eV off on average (16% of their size). That missed our marks, but beat predicting no change between like cases. The others' mean misses were: HISS 0.36 eV (17%), r²SCAN 0.39 eV (18%). At the Si and Ge of a channel, its barriers counted from H₂ in the gas were on average 0.33 eV too low (21%), and its energies to free an H atom 0.48 eV too high (18%). Some of the measured barriers count from H₂ dissolved in the oxide, which could move that first error by 0.1 eV (6%) either way. Those are all in Si, SiGe, SiC or SiO₂, and no other material's, passivant's or step's energy was checked."], "members": [{"member": "at a depth of -0.5 Å (O64, which was bonded to two La and one Si)", "note": "The two paths differ in whether La24–O62, La8–O195, La16–O87, La1–H197 and La8–O81 change, so some of the functionals' spread may come from that.", "HSE06": -0.84, "HISS": -0.99, "r²SCAN": -0.92, "r²SCAN+rVV10": -0.91, "RPBE": -0.75}, {"member": "at a depth of 0.3 Å (O42, which was bonded to two La and one Si)", "note": "In HSE06 an atom over 5 Å away moves by over 0.4 Å between the ends, so the energies may include a change in the stack itself. In r²SCAN the start's H₂ is stretched, so it is bound to the site and not free. In r²SCAN the start lies under 0.03 eV below the top, and so is hardly a minimum. The two paths differ in whether La8–O81, La24–O181, La34–O62, La8–O168, La14–O56 and La19–H196 change, so some of the functionals' spread may come from that.", "HSE06": -0.96, "HISS": -1.13, "r²SCAN": -0.9, "r²SCAN+rVV10": -0.88, "RPBE": -0.7}], "agreement": {"margin": 0.05, "all methods": {"on_each_member's_sign": {"agree": 2, "disagree": 0}, "on_each_pair's_order": {"agree": 0, "disagree": 0, "too_close_to_tell": 1}}, "HISS against HSE06": {"on_each_member's_sign": {"agree": 2, "disagree": 0}, "on_each_pair's_order": {"agree": 1, "disagree": 0}, "mean_difference": -0.16, "mean_absolute_difference_as_percent_of_the_mean_size": 17.8, "mean_absolute_difference_in_changes_between_members_as_percent_of_their_mean_size": 16.7}, "r²SCAN against HSE06": {"on_each_member's_sign": {"agree": 2, "disagree": 0}, "on_each_pair's_order": {"agree": 0, "disagree": 0, "too_close_to_tell": 1}, "mean_difference": -0.01, "mean_absolute_difference_as_percent_of_the_mean_size": 7.8, "mean_absolute_difference_in_changes_between_members_as_percent_of_their_mean_size": 116.7}, "r²SCAN+rVV10 against HSE06": {"on_each_member's_sign": {"agree": 2, "disagree": 0}, "on_each_pair's_order": {"agree": 0, "disagree": 0, "too_close_to_tell": 1}, "mean_difference": 0.005, "mean_absolute_difference_as_percent_of_the_mean_size": 8.3, "mean_absolute_difference_in_changes_between_members_as_percent_of_their_mean_size": 125.0}, "RPBE against HSE06": {"on_each_member's_sign": {"agree": 2, "disagree": 0}, "on_each_pair's_order": {"agree": 0, "disagree": 0, "too_close_to_tell": 1}, "mean_difference": 0.175, "mean_absolute_difference_as_percent_of_the_mean_size": 19.4, "mean_absolute_difference_in_changes_between_members_as_percent_of_their_mean_size": 141.7}}}, {"quantity": "the top's height over the separated reactants, with the site neutral, any molecule in the gas and any carrier at the band edge of amorphous La₂O₃, in eV", "methods_and_checks": ["Plane-wave PAW DFT, with waves that fade out about a cutoff of 510 eV and end at 561, the one k-point (¼, ¼, ¼) and 0.01 eV of Gaussian smearing. A learned potential proposed each route, and r²SCAN and HSE06 each relaxed its ends and its elastic band, unless a member's note says otherwise. The other hybrids are single points on HSE06's path, and the other functionals on r²SCAN's. Each member has its own lowest route, so the partner atoms can differ, as well as what the series changes. A route has a start and an end. Each is this route's own local minimum, with the reactants or the products side by side, and their lowest form can lie well under it. A site alone was relaxed once from the clean stack's structure, with no search for lower forms. Against 10 measured activation energies of H₂'s reaction with dangling bonds and of the H's loss, with zero-point terms, HSE06 was 0.35 eV off on average (16% of their size). That missed our marks, but beat predicting no change between like cases. The others' mean misses were: HISS 0.36 eV (17%), r²SCAN 0.39 eV (18%). At the Si and Ge of a channel, its barriers counted from H₂ in the gas were on average 0.33 eV too low (21%), and its energies to free an H atom 0.48 eV too high (18%). Some of the measured barriers count from H₂ dissolved in the oxide, which could move that first error by 0.1 eV (6%) either way. Those are all in Si, SiGe, SiC or SiO₂, and no other material's, passivant's or step's energy was checked."], "members": [{"member": "at a depth of -0.5 Å (O64, which was bonded to two La and one Si)", "note": "The two paths differ in whether La24–O62, La8–O195, La16–O87, La1–H197 and La8–O81 change, so some of the functionals' spread may come from that.", "HSE06": 0.66, "HISS": 0.68, "r²SCAN": 0.54, "r²SCAN+rVV10": 0.45, "RPBE": 0.95}, {"member": "at a depth of 0.3 Å (O42, which was bonded to two La and one Si)", "note": "In HSE06 an atom over 5 Å away moves by over 0.4 Å between the ends, so the energies may include a change in the stack itself. In r²SCAN the start's H₂ is stretched, so it is bound to the site and not free. In r²SCAN the start lies under 0.03 eV below the top, and so is hardly a minimum. The two paths differ in whether La8–O81, La24–O181, La34–O62, La8–O168, La14–O56 and La19–H196 change, so some of the functionals' spread may come from that.", "HSE06": 0.55, "HISS": 0.56, "r²SCAN": 0.41, "r²SCAN+rVV10": 0.31, "RPBE": 0.81}], "agreement": {"margin": 0.05, "all methods": {"on_each_member's_sign": {"agree": 2, "disagree": 0}, "on_each_pair's_order": {"agree": 1, "disagree": 0}}, "HISS against HSE06": {"on_each_member's_sign": {"agree": 2, "disagree": 0}, "on_each_pair's_order": {"agree": 1, "disagree": 0}, "mean_difference": 0.015, "mean_absolute_difference_as_percent_of_the_mean_size": 2.5, "mean_absolute_difference_in_changes_between_members_as_percent_of_their_mean_size": 9.1}, "r²SCAN against HSE06": {"on_each_member's_sign": {"agree": 2, "disagree": 0}, "on_each_pair's_order": {"agree": 1, "disagree": 0}, "mean_difference": -0.13, "mean_absolute_difference_as_percent_of_the_mean_size": 21.5, "mean_absolute_difference_in_changes_between_members_as_percent_of_their_mean_size": 18.2}, "r²SCAN+rVV10 against HSE06": {"on_each_member's_sign": {"agree": 2, "disagree": 0}, "on_each_pair's_order": {"agree": 1, "disagree": 0}, "mean_difference": -0.225, "mean_absolute_difference_as_percent_of_the_mean_size": 37.2, "mean_absolute_difference_in_changes_between_members_as_percent_of_their_mean_size": 27.3}, "RPBE against HSE06": {"on_each_member's_sign": {"agree": 2, "disagree": 0}, "on_each_pair's_order": {"agree": 1, "disagree": 0}, "mean_difference": 0.275, "mean_absolute_difference_as_percent_of_the_mean_size": 45.5, "mean_absolute_difference_in_changes_between_members_as_percent_of_their_mean_size": 27.3}}}]}